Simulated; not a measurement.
{"formula": "Cu2CdSiTe2S2", "space_group": "Fmm2", "property": "point defect", "of": {"defect": "Cd vacancy"}, "method": {"name": "HSE06 supercell at one k-point, with the atoms held where r²SCAN left them after a search in PBEsol, and corrected for its size", "program": "VASP 6.6.1, with our DFT code for the band gap and the permittivities, and pydefect 0.10.1 for the correction"}, "notes": ["Charges from +2 to −2 were calculated, in a supercell of 48 atoms whose images lie 10.7 Å apart. There, at one mean-value k-point, away from Γ, VASP relaxed eleven defect structures with PBEsol, and then, with r²SCAN, the best at each charge that the defect held. A relaxation stops, often at its first step in the second functional, once it is predicted to gain under 4 meV more in the first or 8 meV in the second, and that gain is counted. One that runs out of steps may have up to 50 meV left. The size correction (after Kumagai and Oba) uses a static permittivity of 10.9 to 12.3 by axis.", "A shallow level's depth isn't the hybrid's own, since the model takes its mass and permittivity from the study in r²SCAN.", "The remaining notes are on the crystal's structure and ground state.", "r²SCAN puts Cu's and Ag's filled d levels too high, so such a compound's gap is typically 0.6 to 1.1 eV too narrow, and can close."], "caution": "Some of these results are doubtful; see the notes after them.", "structure": {"cell": {"a": 8.194, "b": 8.265, "c": 11.006}, "sites": [["Cu", "8b", 0.25, 0.25, 0], ["Cd", "4a", 0, 0, 0.2079], ["Si", "4a", 0, 0, 0.7114], ["Te", "8c", 0, 0.231, 0.859], ["S", "8d", 0.2143, 0, 0.5947]], "relaxed_in": "r²SCAN", "starting_structure": "a calculated one from the Open Quantum Materials Database"}, "values": {"host_band_gap_eV": 1.17, "stable_charges": [0, -1, -2], "transition_levels": [{"charges": "0/-1", "above_valence_band_eV": 0.05, "below_conduction_band_eV": 1.12, "kind": "shallow acceptor"}, {"charges": "-1/-2", "above_valence_band_eV": 0.21, "below_conduction_band_eV": 0.96, "kind": "shallow acceptor"}]}, "ground_state": {"method": "r²SCAN", "program": "our DFT code", "energy_above_hull_meV_per_atom": 77, "magnetic_order": "none"}, "notes_on_the_results": {"notes": ["VASP then ran HSE06 on two of the defect's structures and on the perfect cell, with the atoms held. Those are the states that were stable in r²SCAN or might become so, and the hybrid hasn't tested any other charge. The valence-band top is the perfect cell's highest level, moved by r²SCAN's step from its k-point to the true top, and the gap of 1.2 eV is HSE06's by our DFT code. These values leave out spin–orbit coupling, which narrows the ground state's gap by 0.02 eV.", "As the Fermi level rises through the gap, the defect's charge goes from 0 to −1, then −2. (0/−1) is shallow: no deeper state of its hole was found, and a hydrogen-like model with a calculated band mass of 0.53 free-electron masses binds it by roughly 0.052 eV. (−1/−2) is shallow: no deeper state of its hole was found, and a hydrogen-like model with a calculated band mass of 0.53 free-electron masses binds it by roughly 0.21 eV. No positive state was found to be stable in the gap.", "Counting from the valence-band top, the study from r²SCAN's energies, in the same gap, has (0/−1) shallow, about 0.052 eV from the valence-band top by a hydrogen-like model; (−1/−2) shallow, about 0.21 eV from the valence-band top by a hydrogen-like model.", "At a charge of −2, its 2 nearest S (at first 2.65 Å away) move about 0.05 Å outwards, and its 2 nearest Te (at first 2.78 Å away) move about 0.35 Å inwards.", "In HSE06 some of the charge is in a band at a charge of −1, so that state is left out.", "At a charge of +2 at least one starting structure didn't settle, or rearranged the whole cell, and is left out. At a charge of 0 or above, the vacancy's holes can bond the anions around it in many ways. So further starting structures brought those anions together, or moved one towards the empty site. The most promising new structures, if any, were also relaxed in r²SCAN, and count where it finds them clearly lower. A still lower one isn't ruled out.", "These further numbers aren't settled. A state at a charge of −1 isn't counted, since some of the charge is in a band. If it is counted, then by HSE06's own states, at −1 and −2, (−1/−2) lies 0.54 eV above the valence-band top. The energy of so spread a hole depends on the cell. At its one k-point, the perfect crystal's highest filled level lies 0.07 eV below the valence-band top, and the hole gains up to 0.12 eV by exchange with itself."], "on_the_method": {"known_error": "This sort of defect wasn't checked systematically, but donors' levels deeper than 0.1 eV were 0.3 eV from measured ones on average, and anion vacancies' 0.5 eV."}}, "run_times": {"this_property": ["Our DFT code, r²SCAN single point (8 atoms, 4×4×4 k-mesh): 12 s on 4 vCPUs (AMD EPYC).", "Our DFT code, HSE06 single point with band energies (8 atoms, 75 k-points, bands at 1 k-point): 56 s on 16 vCPUs (AMD EPYC).", "Our DFT code, r²SCAN single point with band energies (8 atoms, 5×5×5 k-mesh, bands at 4 k-points): 17 s on 4 vCPUs (AMD EPYC).", "Our DFT code, r²SCAN DFPT Γ-point phonons, permittivity and Born charges with their ground state (8 atoms, 200 k-points, further k-points of its own for the field's response): 84 s on 16 vCPUs (AMD EPYC).", "pydefect, finite-size charge corrections, 8 runs: 2 to 3 s each on 4 vCPUs (AMD EPYC), summing to 17 s.", "Its runs, timed or not, include those on the perfect crystal, and the semilocal search for the defect's structures."]}}